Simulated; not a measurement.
{"formula": "BaZnOSe", "space_group": "Cmcm", "property": "elastic stiffness", "method": {"name": "r²SCAN, from the stresses under strains of about 1% with the atoms relaxed, at 0 K", "program": "dft", "known_error": "In our tests of r²SCAN on semiconductors and insulators without moments, the bulk modulus was typically 6% from the measured one (167 crystals), and the shear modulus 4%, mostly too high (57)."}, "notes": ["The constants are the independent ones, in Voigt's notation, with x along a and y in the plane of a and b.", "The first three moduli are a polycrystal's, as Hill's means of Reuss's and Voigt's bounds, and they give the sound speeds and the Debye temperature. The hydrostatic bulk modulus is a single crystal's, in the limit of zero pressure. The minimum conductivity is Cahill's estimate of what vibrations alone would carry in the same solid fully disordered, at high temperature, and isn't the crystal's.", "An elastically stable crystal can still have unstable vibrations.", "The remaining notes are on the crystal's structure and ground state.", "The gap of an oxide of Zn, Cd, In or tetravalent Sn in r²SCAN is often half the real one."], "values": {"bulk_modulus_GPa": 58.7, "shear_modulus_GPa": 35.3, "young_modulus_GPa": 88.1, "poisson_ratio": 0.25, "elastically_stable": true, "elastic_constants_GPa": {"C11": 121, "C12": 49.6, "C13": 17.0, "C22": 84.5, "C23": 27.7, "C33": 138, "C44": 29.3, "C55": 26.8, "C66": 47.7}, "density_g_per_cm3": 5.91, "hydrostatic_bulk_modulus_GPa": 58.3, "bulk_modulus_bounds_GPa": [58.3, 59.2], "shear_modulus_bounds_GPa": [33.1, 37.4], "universal_anisotropy_index": 0.66, "bulk_over_shear_modulus": 1.67, "young_moduli_along_x_y_z_GPa": [91.9, 61.0, 129], "linear_compressibilities_along_x_y_z_per_TPa": [4.45, 7.53, 5.17], "longitudinal_sound_speed_km_per_s": 4.23, "transverse_sound_speed_km_per_s": 2.44, "mean_sound_speed_km_per_s": 2.71, "debye_temperature_K": 293, "minimum_lattice_thermal_conductivity_W_per_m_K": 0.67}, "structure": {"cell": {"a": 4.081, "b": 13.257, "c": 6.187}, "sites": [["Ba", "4c", 0, 0.3977, 0.25], ["Zn", "4c", 0, 0.0932, 0.25], ["O", "4a", 0, 0, 0], ["Se", "4c", 0, 0.6934, 0.25]], "relaxed_in": "r²SCAN", "starting_structure": "a calculated one from the Open Quantum Materials Database"}, "ground_state": {"method": "r²SCAN", "program": "dft", "energy_above_hull_meV_per_atom": 25, "magnetic_order": "none"}, "notes_on_the_results": {"notes": ["The remaining notes are on the crystal's structure and ground state.", "The crystal's relaxation began in space group Pnma with 16 atoms in the primitive cell, and ended within 0.03 Å of the higher symmetry of space group Cmcm."]}, "run_times": {"this_property": ["r²SCAN relaxation in a fixed cell for the elastic constants, 6 runs (8 atoms, 144 k-points): from 9 s (4 steps) to 15 s (5 steps) on 16 vCPUs, summing to 65 s.", "r²SCAN relaxation in a fixed cell for the elastic constants (8 atoms, 144 k-points, 1 step): 12 s on 4 vCPUs (AMD EPYC).", "Together these used 18 vCPU-minutes."]}}